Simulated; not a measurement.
{"step": "Al(hfac)Cl* → Al(hfac)* + Cl*", "abbreviations": {"hfac": "hexafluoroacetylacetonate, C5HO2F6"}, "face": "θ-CuAl₂(101)", "about": "Part of a network of reactions for the thermal atomic layer deposition of CuAl2 on itself. The slab was cut from the crystal at rev-vdW-DF2's lattice (a = 6.044, c = 4.870 Å), and is 6.3 Å thick, with its lowest 42% of atoms held and Al and Cu outermost. In rev-vdW-DF2 its surface energy is 20% above that of the lowest face that was tried, (001), at chemical potentials midway between those of the film's equilibria with its two neighbouring solids. In rev-vdW-DF2's tests of this slab with Cl, CO and an adatom, a finer k-mesh than the energies' moved an energy of adsorption by up to 0.03 eV (2.5%), a wider cell (where the site was the same) by 0.01 eV (1.1%), and more held layers by 0.11 eV (10.4%), where the percentages are of those energies' mean size. By rev-vdW-DF2's static energies this ending would take up more Al even at the film's Al-poor limit, so a lone fragment here binds to a face that would probably be partly covered. The film is taken to be this form of the crystal, though it may grow in another, or be amorphous.", "method": "Plane-wave PAW DFT in our DFT code. rev-vdW-DF2 made the structures and vibrations, from starts that learned potentials proposed, and r²SCAN+rVV10, optB88-vdW and RPBE are single points on those structures. optB88-vdW is close kin to rev-vdW-DF2, so their agreement shows little, and RPBE has no dispersion, so it binds large fragments too weakly. A star marks what is adsorbed. Each fragment is alone in its cell on a clean face, where a film that grows is crowded and rough. Energies are electronic, with no zero-point energy unless they say so. The slab is Al64Cu32, with its lowest 40 atoms held, in a cell of 1.88 nm² by 25 Å, with a dipole correction. Its k-mesh is 2×2 shifted for structures and 2×2 shifted for energies, which are extrapolated from a Gaussian smearing of 0.2 eV. Each energy had a search for lower electronic states. rev-vdW-DF2's also tested for a magnet, and the other methods have spin only where it found one. Wavenumbers are with the slab held still, so by the reduced mass the stretch of a bond to one of its atoms is too low, by up to about half where that atom is much the lighter. Reactants and products are each at their lowest found, and apart, from runs that aren't among those timed here. Atoms count as bonded within 1.22 times the sum of their covalent radii plus 0.1 Å, and hollows of different stacking aren't told apart.", "search": "The learned potential PET-MAD began 18 scans and 40 guesses with the bonds half made, and refined the lowest, which it also tried at 24 other places. Another learned potential climbed from 32 copies of the lowest tops. DFT tried 4 of the lowest paths, and a lower one may exist. Moves between sites and conformers are taken to be faster than the step. One calculator jumped between all these structures, which is the likely cause of any warning on its trajectory's energy.", "known_errors": ["Against 15 barriers of small molecules on Ru, Rh, Ir and NiAl, derived from measurements (three are those of functionals that match molecular beams, one of them RPBE), the mean absolute error was 0.41 eV (46% of the mean size) in rev-vdW-DF2, 0.50 (55%) in r²SCAN+rVV10, 0.35 (39%) in optB88-vdW and 0.16 (18%) in RPBE. On average rev-vdW-DF2 put the 7 from the gas 0.56 eV (77%) too low, the 5 splittings on the surface 0.29 eV (31%) too low and the 3 recombinations 0.28 eV (22%) too high. In rev-vdW-DF2, 29 differences between them of over 0.2 eV (0.87 on average) were 58% off, and 86% had the right sign. So rev-vdW-DF2 missed our pass mark (0.2 eV and 25%, with differences under 50% off and 85% right in sign). RPBE met it. Trends between faces are barely tested. No measured case had a halogen, a precursor or a large ligand, or was on Mo or a silicide.", "In all 26 whole reactions that were checked against tabulated enthalpies (of metal halides, carbonyls and RuO₄), all four methods put the way from the gaseous precursor to the film too far uphill, by a mean 1.6 to 1.9 eV a molecule (47% to 57% of the mean size). Their spread doesn't show this error, and how it's shared among the steps is unknown.", "A random 162 steps were searched again on PET-MAD alone, about three times as hard and from another seed. In rev-vdW-DF2 its top was over 0.1 eV lower (about 14% of a typical barrier) in 24, and that much higher in 11. Only 10 of the lower ones were converged saddles that lead to the products, and those were at most 0.5 eV lower.", "As a test of the program alone, VASP made r²SCAN+rVV10 single points on the same structures for 1099 steps of smaller fragments without spin. Its barriers differed from our DFT code's by a mean 0.004 eV (0.6% of their mean size), and by at most 0.03."], "outcome": "The top is a saddle that was converged on DFT's forces, with a negative curvature along its mode. DFT relaxations from its two sides gave the structures before and after it. Those could stop at 0.05 eV/Å, so either may be a shelf and no true minimum.", "top_above_the_reactants_eV": {"rev-vdW-DF2": 0.57, "r²SCAN+rVV10": 0.52, "optB88-vdW": 0.61, "RPBE": 0.48, "range": "0.13 eV, 24% of their mean size (0.09 eV without RPBE)"}, "reaction_energy_eV": {"rev-vdW-DF2": 0.38, "r²SCAN+rVV10": 0.26, "optB88-vdW": 0.5, "RPBE": 0.29, "range": "0.24 eV, 67% of their mean size (0.24 eV without RPBE)", "signs": "agree"}, "rates": {"about": "By transition-state theory, at kT/h over the highest in free energy of the top and the two sides, with no tunnelling, diffusion or count of equivalent paths. Where two fragments meet, a constant is per site, and is to be multiplied by both coverages. The adsorbate's atoms vibrate harmonically on a rigid slab, with imaginary modes and those under 50 cm⁻¹ raised to that, which understates the entropy of what is loosely bound.", "°C": [200, 300, 400], "forward": {"rev-vdW-DF2_zero_point_change_to_the_top_eV": -0.02, "rev-vdW-DF2_prefactor_over_the_top_at_300_°C_per_s": "6.6e+12", "log10_rate_constant_per_s": {"rev-vdW-DF2": [6.9, 8.0, 8.7], "r²SCAN+rVV10": [7.5, 8.4, 9.1], "optB88-vdW": [6.5, 7.6, 8.4], "RPBE": [7.9, 8.7, 9.4], "range": [1.4, 1.1, 1.0], "range_without_RPBE": [1.0, 0.8, 0.7]}}, "backward": {"rev-vdW-DF2_zero_point_change_to_the_top_eV": 0.0, "rev-vdW-DF2_prefactor_over_the_top_at_300_°C_per_s": "4.0e+12", "log10_rate_constant_per_s": {"rev-vdW-DF2": [10.5, 10.9, 11.2], "r²SCAN+rVV10": [9.8, 10.3, 10.7], "optB88-vdW": [11.4, 11.6, 11.7], "RPBE": [10.5, 10.9, 11.2], "range": [1.6, 1.3, 1.0], "range_without_RPBE": [1.6, 1.3, 1.0]}}}, "in_rev-vdW-DF2": {"apart": {"Al(hfac)Cl*": "Al to 2 Al and 1 Cu; O to 1 Al (×2); C to 1 Al", "Al(hfac)*": "Al to 2 Al and 1 Cu; C to 1 Cu; O to 1 Al", "Cl*": "Cl to 1 Al and 1 Cu"}, "along_the_path": {"before": {"eV_against_the_top_on_the_structures_mesh": -0.38, "parting_Al1–Cl2_Å": 2.23, "bonded": "Al to 2 Al and 1 Cu; Cl to 1 Al; O to 1 Al; C to 1 Al"}, "top": {"eV_against_the_top_on_the_structures_mesh": 0.0, "parting_Al1–Cl2_Å": 3.4, "bonded": "Al to 2 Al and 1 Cu; Cl to 1 Al; O to 1 Al; C to 1 Al"}, "after": {"eV_against_the_top_on_the_structures_mesh": -0.07, "parting_Al1–Cl2_Å": 4.41, "bonded": "Al to 2 Al and 1 Cu; Cl to 1 Al and 1 Cu; O to 1 Al; C to 1 Al"}}, "at_the_top": {"bonds_to_the_slab_Å": {"Al1–Cu(s)": [2.29], "Al1–Al(s)": [2.95, 2.99], "Cl2–Al(s)": [2.19], "O3–Al(s)": [1.98], "C4–Al(s)": [2.11]}, "own_bonds_Å": {"Al1–O3": 1.82, "O3–C4": 1.47, "C4–C5": 1.5, "C5–C7": 1.35, "Al1–O8": 1.75, "C7–O8": 1.35, "C7–C9": 1.52, "C9–F10": 1.36, "C9–F11": 1.35, "C9–F12": 1.35, "C4–C13": 1.53, "C13–F14": 1.36, "C13–F15": 1.35, "C13–F16": 1.36}, "bader_charge_e": -1.38, "bader_charges_e": {"Al1": 1.97, "Cl2": -0.81, "O3": -1.42, "C4": -0.06, "C5": -0.06, "C7": 0.57, "O8": -1.32, "C9": 1.75, "F10": -0.63, "F11": -0.63, "F12": -0.62, "C13": 1.71, "F14": -0.63, "F15": -0.62, "F16": -0.65}, "work_function_eV": {"clean": 4.58, "with_it": 5.09}, "d_band_centre_of_the_bonded_atoms_when_clean_eV": -3.3, "largest_move_of_a_slab_atom_Å": 0.41, "wavenumbers_cm-1": "54i 29 33 40 48 49 58 61 98 107 131 154 171 218 230 261 283 285 298 351 372 387 444 493 503 535 548 603 625 661 679 731 749 789 797 873 919 1009 1058 1074 1087 1105 1122 1170 1246 1332 1605 3094", "structure_Å": "Al1 0.00 0.00 1.68; Cl2 1.27 -3.13 2.07; O3 -1.68 -0.66 1.40; C4 -2.85 0.13 1.81; C5 -2.48 1.40 2.52; H6 -3.27 2.14 2.59; C7 -1.31 1.67 3.14; O8 -0.21 0.89 3.18; C9 -1.10 2.99 3.86; F10 -0.06 3.68 3.30; F11 -2.18 3.80 3.81; F12 -0.79 2.79 5.16; C13 -3.68 -0.71 2.77; F14 -4.81 -0.04 3.12; F15 -3.02 -1.02 3.91; F16 -4.08 -1.91 2.24; Al(s) -1.47 -1.53 -0.36; Cu(s) 0.94 -0.20 -0.39; Al(s) 0.80 2.28 -0.08; Al(s) 1.15 -2.57 -0.04; Al(s) -3.81 0.66 0.00"}}, "notes": ["Whatever has over nine atoms other than H is in a wider cell than the rest. Each energy is taken against its own cell's clean slab."], "run_times": ["a search for a fragment's poses with the learned potential PET-MAD (112 atoms): 968 s on 16 vCPUs (AMD EPYC).", "a search for a step's saddles with the learned potential PET-MAD (112 atoms): 640 s on 16 vCPUs (Intel Xeon).", "rev-vdW-DF2 search for a saddle and its ends in our DFT code, with the learned potential PET-MAD choosing the steps, 2 runs (112 atoms): 369 to 1,475 s each on 16 vCPUs (AMD EPYC).", "rev-vdW-DF2 relaxation of a slab in our DFT code (96 atoms): 142 s on 16 vCPUs (Intel Xeon).", "rev-vdW-DF2 single point on a slab in our DFT code, with a search for lower electronic states, 3 runs (96 to 112 atoms): 40 to 520 s each on 16 vCPUs (Intel Xeon).", "r²SCAN+rVV10 single point on a slab in our DFT code, with a search for lower electronic states, 2 runs (96 to 112 atoms): 136 to 185 s each on 16 vCPUs (AMD EPYC, Intel Xeon).", "optB88-vdW single point on a slab in our DFT code, with a search for lower electronic states, 2 runs (96 to 112 atoms): 31 to 155 s each on 16 vCPUs (AMD EPYC, Intel Xeon).", "RPBE single point on a slab in our DFT code, with a search for lower electronic states, 2 runs (96 to 112 atoms): 27 to 152 s each on 16 vCPUs (AMD EPYC, Intel Xeon).", "searches for saddles and their ends with a learned potential, and not DFT (112 atoms): 18 s on one shared H100.", "rev-vdW-DF2 force constants of an adsorbate by finite differences in our DFT code, 3 runs (112 atoms): 773 to 2,243 s each on 16 vCPUs (AMD EPYC, Intel Xeon)."]}